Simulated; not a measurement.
{"property": "capture of carriers at a defect's level", "host": "Hf₀.₅Zr₀.₅O₂ in hafnia's polar orthorhombic form, with Hf and Zr in alternate (001) planes", "formula": "HfZrO4", "space_group": "Pc", "defect": "Al on a site of Hf next to Ti on a site of Hf", "symbol": "Al_Hf–Ti_Hf", "level": "(+1/0)", "method": "Every value is calculated by DFT, and not measured, in our plane-wave PAW DFT code. Each is under its method's name: the screened hybrid HSE06; DD-r²SCAN, which is r²SCAN with a share of 1/ε∞ = 0.205 of unscreened exact exchange; the middle-range hybrid HISS; or plain r²SCAN, whose gap is too narrow. The cell has 144 sites, on r²SCAN's lattice, with one mean-value k-point and smooth cutoffs centred on 510 eV (HSE06 and HISS) and 540 eV (DD-r²SCAN and r²SCAN). Each charge's start came from a search of many sites, shapes and spins in r²SCAN and HSE06, on an earlier build. HSE06 relaxed those starts. To find two states that a downhill path joins, one charge's structure is then given the other charge and relaxed. Each method relaxed both states at those spins, and followed each along the line through the minima, with closed shells kept unpolarised. Lower electronic states were searched for at both minima's structures, and not at the other points. The points take a looser SCF tolerance than the default, which moved a test's energy by under 0.2 meV. Where the carrier leaves its orbital on the defect, the difference of the two curves is extended as a straight line. Levels have Kumagai and Oba's correction (Phys. Rev. B 89, 195205), and count from that method's own band edges. The ions beyond the cell are added, as a second vibration that a point charge displaces, to the relaxation energies, Huang–Rhys factors, light, barriers and cross-sections. Cross-sections follow Alkauskas, Yan and Van de Walle (Phys. Rev. B 90, 075202), on each method's anharmonic curves. All take HSE06's electron–phonon coupling with the bands within 26 meV of the edge, uncorrected for the cell's charge, and a point charge's Sommerfeld factor at HSE06's harmonic mean mass. That analysis is by our own code. There is no spin–orbit coupling, dispersion term, vibrational entropy or narrowing of the gap by vibrations.", "lab_check": {"result": "This kind missed most of the marks that were set before it was compared with measurements. Only its levels passed. The figures are HSE06's, mostly for Si, Ge and GaN, and no gate oxide or silicon nitride was checked.", "levels": "Passed in HSE06 and DD-r²SCAN, and missed in the other two. 55 of 57 were found, and missed by 0.13 eV on average (10% of the gap), and by up to 0.67. DD-r²SCAN's missed by 0.13, HISS's by 0.18 and r²SCAN's by 0.28. Differences within a host missed by 0.14 eV, which is 90% of their mean size, though those over 0.2 eV had the right sign in 93% of pairs. The only three in oxides (Ga₂O₃ and ZnO) were all about 0.4 eV too shallow (34 to 71% of their depth). HSE06's gaps of GaN and AlN are 8% too narrow, and the other hybrids' 5 to 16% too wide. Oxides' gaps may be further off.", "relaxation_energies": "Missed. 20 were too large by 0.17 eV on average (53% of the measured mean), as an offset and not a factor, and the other hybrids' were larger still. In GaN about 0.07 eV of that comes from how the measured ones are defined. Changes within a host were good to 28%, and those over 0.1 eV had the right sign in 96% of pairs. Ten phonon energies were 37% too low, largely as they leave out the ions beyond the cell.", "light": "Missed. All 16 energies were too low, by 0.45 eV on average (17%; DD-r²SCAN's missed by 12% and HISS's by 11%) and by up to 1.3 in ZnO, though changes over 0.2 eV within a host all had the right sign. Ten widths in GaN were within 11% on average, but their order was unreliable.", "cross_sections": "Missed badly. 30 of 44 got a value. The 16 that release under three times their relaxation energy were off by a median factor of 10, and by up to 10⁵. The other 14 were off by a median factor of about 6,000, and by up to 10¹⁰ or more, nearly all too low, as were all 7 at attractive centres.", "barriers": "Missed. The cross-sections' own had a value for only 11, which missed by 0.02 eV on average, or as much as their size. Of the 16 classical barriers on the curves, 8 were under 0.1 eV, and the rest were 0.12 to 2.3 eV. So a high barrier or a small cross-section here doesn't show that the real capture is slow."}, "known_error": "A random sample, of 69 levels of 25 defects, was repeated in HSE06 in a cell about twice as large, at one k-point. In gaps over 2 eV the levels moved by 0.3% of the gap on average, the relaxation energies by 1.5% of their mean and the barriers by 5% of theirs. In narrower gaps those were 1.3%, 7% and 27%, the last mostly in a few cases. Cross-sections typically moved under twofold, but at worst by over 10⁵ (in Ge). By the later, fuller set of those repeats, about one in nine distances between the minima, and one in seven Huang–Rhys factors, moved by 10% or more. Searching 26 crossings in all coordinates changed their barriers by about 20% of their mean, and lowered 5 by over 0.1 eV. In a small cell, VASP's HSE06 repeated 172 sums of the two relaxation energies to 0.3% of their mean in the wider gaps, and to 0.5% in the narrower. In one more it ended in another electronic state, and was 55% higher. A barrier that rests on an extended curve is rough. Searching 61 defects again, with three times the random moves, found a lower state at 7 of their 183 stable charges (4%).", "definitions": "Q is the mass-weighted distance along the straight line from the higher charge's minimum (x = 0) to the lower's (x = 1). A charge's relaxation energy is its energy at the other's structure above its own minimum. Its phonon energy is from the cell's curvature along Q about that minimum, and its Huang–Rhys factor counts the phonons in its relaxation. A barrier on the curves is the least classical energy at which the two states meet, with the carrier at its band's edge. Tunnelling or a crossing off the line can make a real activation energy far lower, and a repulsive centre's field adds to it. Marcus's is (released − λ)²/4λ, for the mean relaxation energy λ, where the two are within twofold. A capture is inverted if it releases more than the final charge's relaxation energy. Light's energies are vertical ones, between the level and that band's edge. They're given where they lie in the gap and both charges keep the carrier on the defect, and don't show that it glows. A width is at half height, for a Gaussian. It takes one vibration along the line for all those in the cell, and so is narrower than they would give wherever soft and stiff ones both take part. A cross-section is for direct capture by many phonons alone, into one final structure, and is the coefficient over √(3kT/m), with the density-of-states mass. It leaves out capture through excited or hydrogen-like states, other vibrations, Auger capture and light, so a real one can be far larger. The carrier is taken to be in its band, though many oxides trap holes by themselves. A host's atom between the sites, with an empty site beside it, has sometimes just swung aside by about 1 Å, with its bonds whole. A small v is a vacancy.", "notes_with_values_in_HSE06_unless_they_name_another_method": ["In this host HSE06 traps a hole with no defect, about 0.35 eV from its band's edge. So a defect binds one only by as much as its level is deeper than that.", "Some of these results are doubtful; see the notes after them."], "band_gap_eV": {"HSE06": 5.62, "DD-r²SCAN": 6.33, "HISS": 6.49, "r²SCAN": 4.47}, "level_above_valence_band_eV": {"HSE06": 0.84, "DD-r²SCAN": 1.26, "HISS": 1.38, "r²SCAN": 0.18}, "distance_between_the_minima_u½Å": {"HSE06": 3.01, "DD-r²SCAN": 3.09, "HISS": 3.2, "r²SCAN": 2.49}, "longest_move_of_an_atom_Å": {"HSE06": 0.27, "DD-r²SCAN": 0.29, "HISS": 0.31, "r²SCAN": 0.22}, "part_of_each_relaxation_energy_from_ions_beyond_the_cell_eV": 0.29, "states": [{"charge": 1, "net_spin_μB": 2, "structure_in_HSE06": "One Ti lies on a 7-fold site of Hf, with 6 O at 1.84 to 2.22 Å. One Al lies 0.34 Å from a 7-fold site of Hf, with 6 O at 1.84 to 2.00 Å. Those two atoms are 3.61 Å apart.", "relaxation_is_a_rough_one_from_an_extended_curve_in": "HSE06 and r²SCAN", "relaxation_energy_eV": {"HSE06": 1.24, "DD-r²SCAN": 1.3, "HISS": 1.57, "r²SCAN": 0.87}, "phonon_energy_meV": {"HSE06": 33, "DD-r²SCAN": 33, "HISS": 35, "r²SCAN": 30}, "Huang_Rhys_factor": {"HSE06": 33.0, "DD-r²SCAN": 34.0, "HISS": 40.0, "r²SCAN": 23.0}}, {"charge": 0, "net_spin_μB": 1, "structure_in_HSE06": "One Ti lies on a 7-fold site of Hf, with 6 O at 1.85 to 2.22 Å. One Al lies on a 7-fold site of Hf, with 6 O at 1.85 to 2.29 Å. Those two atoms are 3.82 Å apart.", "relaxation_energy_eV": {"HSE06": 1.47, "DD-r²SCAN": 1.54, "HISS": 1.64, "r²SCAN": 1.06}, "phonon_energy_meV": {"HSE06": 36, "DD-r²SCAN": 36, "HISS": 36, "r²SCAN": 37}, "Huang_Rhys_factor": {"HSE06": 37.0, "DD-r²SCAN": 39.0, "HISS": 41.0, "r²SCAN": 24.0}}], "electron_capture": {"reaction": "Al_Hf–Ti_Hf(+1) + e⁻ → Al_Hf–Ti_Hf(0)", "centre": "attractive", "energy_released_eV": {"HSE06": 4.78, "DD-r²SCAN": 5.07, "HISS": 5.12, "r²SCAN": 4.28}, "barrier_rests_on_an_extended_curve_in": "HSE06, DD-r²SCAN, HISS and r²SCAN", "barrier_on_the_curves_eV": {"DD-r²SCAN": "over 2.5", "HISS": "over 2.5", "r²SCAN": "over 2.5"}, "Marcus's_barrier_eV": {"HSE06": 2.16, "DD-r²SCAN": 2.34, "HISS": 1.92, "r²SCAN": "over 2.5"}, "emitted_light_eV": {"HSE06": 3.31, "DD-r²SCAN": 3.53, "HISS": 3.47, "r²SCAN": 3.22}, "its_width_at_0_K_eV": {"HSE06": 0.57, "DD-r²SCAN": 0.58, "HISS": 0.59}, "doubts_on_the_cross_section": "In HSE06 the capture releases over three times its relaxation energy, where one vibration gives far too little, and other routes usually take over. An attractive centre often captures much faster through its hydrogen-like states.", "direct_multiphonon_cross_section_at_300_K_cm²": {"HSE06": "under 1e-24", "DD-r²SCAN": "under 1e-24", "HISS": "under 1e-24", "r²SCAN": "under 1e-24"}, "in_HSE06": {"coupling_eV_per_u½Å": 0.013, "coupling_taken_at": "Al_Hf–Ti_Hf(+1)", "Sommerfeld_factor_at_300_K": 9.2}}, "hole_capture": {"reaction": "Al_Hf–Ti_Hf(0) + h⁺ → Al_Hf–Ti_Hf(+1)", "centre": "neutral", "energy_released_eV": {"HSE06": 0.84, "DD-r²SCAN": 1.26, "HISS": 1.38, "r²SCAN": 0.18}, "barrier_rests_on_an_extended_curve_in": "HSE06, DD-r²SCAN, HISS and r²SCAN", "barrier_on_the_curves_eV": {"HSE06": 0.04, "DD-r²SCAN": 0.0, "HISS": 0.01}, "Marcus's_barrier_eV": {"HSE06": 0.05, "DD-r²SCAN": 0.0, "HISS": 0.01, "r²SCAN": 0.16}, "absorbed_light_that_frees_the_carrier_eV": {"HSE06": 2.31, "DD-r²SCAN": 2.8, "HISS": 3.02, "r²SCAN": 1.24}, "doubts_on_the_cross_section": "A value over 1.7e-14 cm² passes what s-wave scattering allows at 300 K, so it only shows that the capture is very fast.", "direct_multiphonon_cross_section_at_300_K_cm²": {"HSE06": 1.3e-14, "DD-r²SCAN": 4.5e-14, "HISS": 3.5e-14, "r²SCAN": 1.3e-16}, "its_range_among_the_hybrids_in_decades": 0.5, "in_HSE06": {"coupling_eV_per_u½Å": 0.043, "coupling_taken_at": "Al_Hf–Ti_Hf(+1)", "Sommerfeld_factor_at_300_K": 1.0, "coefficient_at_300_K_cm³_per_s": 9.3e-08, "cross_section_cm²": {"150 K": 1.4e-14, "450 K": 1.2e-14}, "its_activation_energy_near_300_K_eV": 0.0}}, "agreement_between_methods": {"the_level_lies": {"in the gap's lower half": "HSE06, DD-r²SCAN, HISS and r²SCAN"}, "the_lower_barrier_on_the_curves_is": {"the hole's": "HSE06, DD-r²SCAN, HISS and r²SCAN"}, "the_electron's_capture_is": {"inverted": "HSE06, DD-r²SCAN, HISS and r²SCAN"}, "the_hole's_capture_is": {"not inverted": "HSE06, DD-r²SCAN, HISS and r²SCAN"}, "range_of_λ_among_the_hybrids_as_percent_of_its_mean": 17}, "atoms_in_HSE06": {"orbital_that_takes_the_carrier": "By Löwdin's projections at x = 0.5 and one k-point, which can make like atoms differ, it has 65% on O9 (mostly p), 9% on O10 (mostly p) and 9% on O12 (mostly p), and 3% on the half of the atoms that is furthest from the defect.", "bonds_and_near_distances_that_change_most_Å_from_+1_to_0": ["O7–Al1 1.968 → 2.293", "Zr1–O9 2.414 → 2.173", "Hf1–O9 2.328 → 2.120", "Zr1–O13 2.214 → 2.356", "O9–Al1 1.985 → 1.863", "O12–Hf2 2.237 → 2.146"], "columns": "atom | place at x = 0, in Å from the defect's middle | move to x = 1, in Å | moments at x = 0 and 1, in μB | Bader charges likewise", "nearest_atoms": ["Ti1 | 1.29 1.26 -0.08 | -0.04 -0.01 0.01 | 0.00 0.00 | 2.43 2.43", "Al1 | -1.29 -1.26 0.08 | -0.13 -0.21 -0.11 | 0.02 0.01 | 2.59 2.59", "O1 | 0.28 2.57 -0.90 | -0.01 0.00 0.00 | 0.00 0.00 | -1.29 -1.30", "O2 | -1.10 -0.27 -1.46 | -0.04 -0.05 0.02 | 0.56 0.57 | -1.06 -1.05", "O3 | -0.94 -2.23 1.62 | 0.00 -0.01 -0.04 | 0.01 0.00 | -1.46 -1.47", "O4 | 1.70 2.10 1.59 | 0.00 0.01 0.00 | 0.00 0.00 | -1.31 -1.32", "O5 | -2.73 -0.30 0.95 | -0.03 -0.04 -0.02 | 0.00 0.00 | -1.46 -1.46", "O6 | 1.82 -0.02 -1.44 | -0.01 0.01 -0.01 | 0.01 0.01 | -1.33 -1.33", "O7 | -0.12 0.09 0.90 | 0.01 0.06 0.02 | 0.01 0.01 | -1.43 -1.36", "O8 | 2.88 2.12 -0.85 | 0.00 0.00 -0.01 | 0.00 0.00 | -1.33 -1.34", "O9 | -2.31 -2.71 -0.82 | -0.05 -0.15 -0.03 | 0.78 0.00 | -0.92 -1.48", "O10 | 0.17 -2.28 -0.84 | 0.04 -0.01 -0.04 | 0.08 0.02 | -1.39 -1.42", "O11 | 2.48 -0.22 1.06 | 0.00 0.00 -0.01 | 0.00 0.00 | -1.37 -1.37", "O12 | -4.90 -2.28 -0.93 | -0.12 0.01 0.00 | 0.07 0.00 | -1.35 -1.38", "Hf1 | -4.15 -3.96 -0.12 | 0.07 0.07 -0.05 | 0.00 0.00 | 2.77 2.78", "Zr1 | -1.77 -3.98 -2.79 | -0.03 0.07 0.13 | 0.00 0.00 | 2.74 2.75", "Hf2 | -6.74 -1.25 -0.17 | -0.02 -0.01 -0.01 | 0.00 0.00 | 2.78 2.78", "O13 | -0.20 -4.96 -4.01 | 0.02 -0.01 0.01 | 0.00 0.00 | -1.38 -1.38"]}, "curves_in_HSE06": {"columns": "x | Q in u½Å | the cell's energy in eV above its own minimum, of Al_Hf–Ti_Hf(+1) | of Al_Hf–Ti_Hf(0). Brackets mark a point that the curve leaves out, as one charge's electrons are changing their state there or before it, and a dash one that wasn't obtained.", "points": ["-1.30 | -3.90 | 2.658 | –", "-1.00 | -3.02 | 1.442 | –", "-0.69 | -2.08 | 0.629 | –", "-0.36 | -1.08 | 0.159 | (1.603)", "0.00 | 0.00 | 0.000 | 1.184", "0.25 | 0.75 | 0.069 | 0.686", "0.50 | 1.50 | 0.262 | 0.315", "0.75 | 2.26 | 0.553 | 0.082", "1.00 | 3.01 | (0.863) | 0.000", "1.33 | 4.00 | (1.039) | 0.158", "1.64 | 4.92 | – | 0.623", "1.93 | 5.81 | – | 1.425", "2.23 | 6.70 | – | 2.628"]}, "host_crystal": {"primitive_cell_Å": ["0.0000 5.0511 0.0000", "-0.0077 0.0000 5.0781", "5.2654 0.0000 -0.0080"], "supercell_matrix": [[-2, 1, -1], [1, -2, -1], [-1, -2, 1]], "nearest_image_Å": 12.5, "means_over_directions_in_r²SCAN": {"optical_permittivity": 4.88, "static_permittivity": 23.6, "mean_longitudinal_optical_phonon_meV": 83}, "masses_of_one_band_and_valley_in_HSE06": {"electron": {"density_of_states": 1.8, "harmonic_mean": 1.8}, "hole": {"density_of_states": 2.5, "harmonic_mean": 1.7}}}, "notes_on_the_results": {"notes_with_values_in_HSE06_unless_they_name_another_method": ["The search for starts, in HSE06 or r²SCAN, met a state well under its own lowest Al_Hf–Ti_Hf(+1), at this charge or another, in which the host had rearranged further or another defect had formed. That state wasn't taken as a start.", "This Al_Hf–Ti_Hf(0) lies 0.20 eV above the lowest that was found at that charge, and so is metastable. The level between the two charges' lowest states is at 0.64 eV from the valence band's edge.", "The search for starts, in HSE06 or r²SCAN, met a state well under its own lowest Al_Hf–Ti_Hf(0), at this charge or another, in which the host had rearranged further or another defect had formed. That state wasn't taken as a start.", "In DD-r²SCAN, HISS and r²SCAN the carrier changes its orbital on the defect between the minima. The curves keep to one orbital, so barriers beyond that change are less sure."]}, "run_times": ["HSE06 relaxation and search for lower electronic states in our DFT code, 4 runs (144 atoms): 41 to 58 s each on one H100.", "HSE06 in our DFT code: both charges' relaxations, the points of both curves, and the searches for lower electronic states (144 atoms): 264 s on one H100.", "HSE06 relaxation of the perfect supercell, and band edges in the primitive cell, in our DFT code (144 atoms): 24 s on one H200.", "HSE06 electron–phonon couplings with the band edges in our DFT code (144 atoms): 198 s on one H100.", "DD-r²SCAN in our DFT code: both charges' relaxations, the points of both curves, and the searches for lower electronic states (144 atoms): 388 s on one H100.", "DD-r²SCAN relaxation of the perfect supercell, and band edges in the primitive cell, in our DFT code (144 atoms): 24 s on one H200.", "HISS in our DFT code: both charges' relaxations, the points of both curves, and the searches for lower electronic states (144 atoms): 392 s on one H100.", "HISS relaxation of the perfect supercell, and band edges in the primitive cell, in our DFT code (144 atoms): 34 s on one H200.", "r²SCAN in our DFT code: both charges' relaxations, the points of both curves, and the searches for lower electronic states (144 atoms): 1,423 s on 32 vCPUs (AMD EPYC 9755).", "r²SCAN relaxation of the perfect supercell, and band edges in the primitive cell, in our DFT code (144 atoms): 17 s on 32 vCPUs (AMD EPYC)."]}